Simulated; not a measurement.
{"formula": "Tl3Al7S12", "space_group": "P2_1", "property": "electric field gradients and quadrupole couplings", "method": {"name": "r²SCAN", "program": "dft", "known_error": "In our tests on 74 crystals, 83 quadrupole couplings of various elements lay typically 10% from the measured ones, and within 25% four times in five, though small ones can be far off."}, "notes": ["The gradients are for atoms at rest. Vzz is the tensor's principal value of largest size. A coupling is the size of eQVzz/h, for the isotope's tabulated quadrupole moment Q (Stone, IAEA, INDC(NDS)-0833, 2021). A site's number counts its element's sites in the structure's order.", "Spin–orbit coupling is left out, which can move the gradients at and beside Tl. In our tests it moved some heavy elements' by next to nothing, and Bi's in Bi₂Se₃ by over half.", "We haven't compared a gradient at Tl1, Tl2 and Tl3 with measurement, so the known error doesn't cover it.", "The remaining notes are on the crystal's structure and ground state.", "The gap in r²SCAN is typically 20 to 30% too narrow, by our tests.", "With spin–orbit coupling a gap in r²SCAN is usually too narrow, so it needn't be nearer the real one than the gap without."], "caution": "Some of these results are doubtful; see the notes after them.", "structure": {"cell": {"a": 9.133, "b": 12.47, "c": 9.648, "beta": 96.08}, "sites": [["Tl", "2a", 0.0377, 0, 0.0213], ["Tl", "2a", 0.1213, 0.7761, 0.2692], ["Tl", "2a", 0.3811, 0.2734, 0.6659], ["Al", "2a", 0.0197, 0.2867, 0.3001], ["Al", "2a", 0.0317, 0.033, 0.4708], ["Al", "2a", 0.2887, 0.5139, 0.3072], ["Al", "2a", 0.3047, 0.6205, 0.6791], ["Al", "2a", 0.3326, 0.9203, 0.6744], ["Al", "2a", 0.3696, 0.2617, 0.1404], ["Al", "2a", 0.4795, 0.5149, 0.0206], ["S", "2a", 0.0493, 0.4689, 0.3261], ["S", "2a", 0.0723, 0.209, 0.5067], ["S", "2a", 0.1244, 0.2412, 0.1097], ["S", "2a", 0.1385, 0.4932, 0.7068], ["S", "2a", 0.2256, 0.7763, 0.7723], ["S", "2a", 0.2469, 0.9528, 0.4535], ["S", "2a", 0.2713, 0.5796, 0.0921], ["S", "2a", 0.328, 0.0574, 0.8223], ["S", "2a", 0.3555, 0.6443, 0.4581], ["S", "2a", 0.4283, 0.3614, 0.3419], ["S", "2a", 0.4706, 0.3403, 0.9686], ["S", "2a", 0.4735, 0.0937, 0.1879]], "relaxed_in": "r²SCAN", "starting_structure": "a calculated one from the Materials Project"}, "values": {"sites": {"Tl1": {"Vzz_1e21_V_per_m2": -6.35, "asymmetry": 0.59}, "Tl2": {"Vzz_1e21_V_per_m2": -11.0, "asymmetry": 0.36}, "Tl3": {"Vzz_1e21_V_per_m2": -7.49, "asymmetry": 0.63}, "Al1": {"Vzz_1e21_V_per_m2": -1.92, "asymmetry": 0.74, "Vzz_axis": "at 27° to its shortest bond (to S)", "isotope": "27Al", "quadrupole_coupling_size_MHz": 6.81, "highest_NQR_line_MHz": 1.88}, "Al2": {"Vzz_1e21_V_per_m2": 1.77, "asymmetry": 0.47, "Vzz_axis": "towards a neighbouring S", "isotope": "27Al", "quadrupole_coupling_size_MHz": 6.29, "highest_NQR_line_MHz": 1.81}, "Al3": {"Vzz_1e21_V_per_m2": -1.5, "asymmetry": 0.84, "Vzz_axis": "at 29° to its shortest bond (to S)", "isotope": "27Al", "quadrupole_coupling_size_MHz": 5.33, "highest_NQR_line_MHz": 1.45}, "Al4": {"Vzz_1e21_V_per_m2": 1.29, "asymmetry": 0.57, "Vzz_axis": "at 84° to its shortest bond (to S)", "isotope": "27Al", "quadrupole_coupling_size_MHz": 4.57, "highest_NQR_line_MHz": 1.3}, "Al5": {"Vzz_1e21_V_per_m2": -1.89, "asymmetry": 0.91, "Vzz_axis": "at 31° to its shortest bond (to S)", "isotope": "27Al", "quadrupole_coupling_size_MHz": 6.69, "highest_NQR_line_MHz": 1.8}, "Al6": {"Vzz_1e21_V_per_m2": -2.26, "asymmetry": 0.62, "Vzz_axis": "at 25° to its shortest bond (to S)", "isotope": "27Al", "quadrupole_coupling_size_MHz": 8.01, "highest_NQR_line_MHz": 2.25}, "Al7": {"Vzz_1e21_V_per_m2": 1.49, "asymmetry": 0.38, "Vzz_axis": "towards a neighbouring S", "isotope": "27Al", "quadrupole_coupling_size_MHz": 5.3, "highest_NQR_line_MHz": 1.55}, "S1": {"Vzz_1e21_V_per_m2": -6.33, "asymmetry": 0.11, "isotope": "33S", "quadrupole_coupling_size_MHz": 10.6, "highest_NQR_line_MHz": 5.32}, "S2": {"Vzz_1e21_V_per_m2": -6.08, "asymmetry": 0.6, "isotope": "33S", "quadrupole_coupling_size_MHz": 10.2, "highest_NQR_line_MHz": 5.39}, "S3": {"Vzz_1e21_V_per_m2": -6.17, "asymmetry": 0.89, "isotope": "33S", "quadrupole_coupling_size_MHz": 10.4, "highest_NQR_line_MHz": 5.82}, "S4": {"Vzz_1e21_V_per_m2": -6.54, "asymmetry": 0.72, "isotope": "33S", "quadrupole_coupling_size_MHz": 11.0, "highest_NQR_line_MHz": 5.94}, "S5": {"Vzz_1e21_V_per_m2": -6.71, "asymmetry": 0.06, "isotope": "33S", "quadrupole_coupling_size_MHz": 11.3, "highest_NQR_line_MHz": 5.64}, "S6": {"Vzz_1e21_V_per_m2": -6.65, "asymmetry": 0.73, "isotope": "33S", "quadrupole_coupling_size_MHz": 11.2, "highest_NQR_line_MHz": 6.05}, "S7": {"Vzz_1e21_V_per_m2": -6.47, "asymmetry": 0.38, "isotope": "33S", "quadrupole_coupling_size_MHz": 10.9, "highest_NQR_line_MHz": 5.56}, "S8": {"Vzz_1e21_V_per_m2": -6.08, "asymmetry": 0.7, "isotope": "33S", "quadrupole_coupling_size_MHz": 10.2, "highest_NQR_line_MHz": 5.5}, "S9": {"Vzz_1e21_V_per_m2": 6.08, "asymmetry": 0.79, "isotope": "33S", "quadrupole_coupling_size_MHz": 10.2, "highest_NQR_line_MHz": 5.6}, "S10": {"Vzz_1e21_V_per_m2": -5.4, "asymmetry": 0.16, "isotope": "33S", "quadrupole_coupling_size_MHz": 9.07, "highest_NQR_line_MHz": 4.55}, "S11": {"Vzz_1e21_V_per_m2": -7.9, "asymmetry": 0.64, "isotope": "33S", "quadrupole_coupling_size_MHz": 13.3, "highest_NQR_line_MHz": 7.07}, "S12": {"Vzz_1e21_V_per_m2": -7.81, "asymmetry": 0.14, "isotope": "33S", "quadrupole_coupling_size_MHz": 13.1, "highest_NQR_line_MHz": 6.57}}}, "ground_state": {"method": "r²SCAN", "program": "dft", "energy_above_hull_meV_per_atom": 0, "magnetic_order": "none"}, "notes_on_the_results": {"notes": ["By Löwdin's projections, Al1's p orbital along the axis of Vzz holds 0.57 electrons, and the two across it 0.51 each on average; Al5's p orbital along the axis of Vzz holds 0.55 electrons, and the two across it 0.51 each on average; Al6's p orbital along the axis of Vzz holds 0.56 electrons, and the two across it 0.50 each on average. These counts move charge from anions to cations, so they compare only between sites with like neighbours, and to about 0.03 electron. In our tests an imbalance of under 0.2 electron followed the gradient poorly.", "Where the asymmetry is near 1, Vzz's sign and axis say little.", "The remaining notes are on the crystal's structure and ground state.", "The ground state's band edges weren't searched for again with spin–orbit coupling, so its gap with that may be too wide."]}, "run_times": {"this_property": ["r²SCAN single point with electric field gradients (44 atoms, 36 k-points): 42 s on 16 vCPUs (AMD EPYC).", "r²SCAN single point (44 atoms, 36 k-points): 51 s on 16 vCPUs (AMD EPYC).", "Together these used 25 vCPU-minutes."]}}